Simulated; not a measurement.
{"formula": "TlErSe2", "space_group": "R-3m", "property": "refractive index and optical absorption", "method": {"name": "r²SCAN+rVV10 by independent particles, moved to HSE06's gap, without excitons, local fields, phonons or spin–orbit coupling", "program": "our DFT code"}, "notes": ["The 4f electrons of Er are held in the core, so every transition from or to them is missing, and the real crystal can absorb light below these onsets.", "The onsets share the error of HSE06's gap. In our tests on six semiconductors with 4f electrons in the core, HSE06's gap was narrower than the measured one, mostly an edge of absorption, by 0.35 eV on average and by up to 0.6.", "Coordinates of k are in the reciprocal axes of the conventional cell.", "The remaining notes are on the crystal's structure and ground state.", "Er is calculated as trivalent, with its 4f electrons held in the core, so their moment and levels are left out. Its PAW file is pslibrary's, regenerated with an added f projector that was set by agreement with VASP.", "The gap in r²SCAN+rVV10 is typically 20 to 30% too narrow, by our tests.", "With spin–orbit coupling a gap in r²SCAN+rVV10 is usually too narrow, so it needn't be nearer the real one than the gap without.", "The ground state's values with spin–orbit coupling are our DFT code's without it, plus the changes that VASP finds in r²SCAN, since our DFT code can't add it with our PAW files that hold 4f electrons in the core."], "caution": "Some of these results are doubtful; see the notes after them.", "values": {"refractive_index_at_long_wavelengths": 2.76, "electronic_permittivity": 7.59, "refractive_index_at_589_nm": 3.02, "refractive_index_at_589_nm_by_polarisation": {"across c": 2.97, "along c": 3.12}, "birefringence_at_long_wavelengths": 0.114, "birefringence_at_589_nm": 0.15, "abbe_number": null, "onset_of_direct_absorption_at_1_per_μm_eV": 2.88, "onset_above_band_gap_eV": 1.25, "onset_of_direct_absorption_at_10_per_μm_eV": 3.34, "direct_absorption_at_589_nm_per_μm": 0, "efficiency_of_an_ideal_solar_cell_0.5_μm_thick_by_direct_absorption_percent": 3.6}, "structure": {"cell": {"a": 4.091, "c": 23.101}, "sites": [["Tl", "3a", 0, 0, 0], ["Er", "3b", 0, 0, 0.5], ["Se", "6c", 0, 0, 0.2346]], "relaxed_in": "r²SCAN+rVV10", "starting_structure": "a calculated one from the Materials Project"}, "ground_state": {"method": "r²SCAN+rVV10", "program": "our DFT code", "energy_above_hull_meV_per_atom": 0, "magnetic_order_without_4f_moments": "none"}, "notes_on_the_results": {"notes": ["Every transition is moved up by 0.19 eV, which makes the least direct gap 2.54 eV, as in HSE06. The band gap in HSE06 is 1.63 eV, and without phonons nothing is absorbed between the two.", "The transition across r²SCAN+rVV10's least direct gap, at the zone-boundary point k = (0, 0, 1.5), is allowed: its Kane energy 2|p|²/m is 1.25 eV, as a mean over polarisations (0.00 across c and 3.8 along c).", "Direct absorption that is under 1 per μm, but can still matter in a thick piece, begins at the least direct gap of 2.54 eV.", "The polarisations' onsets lie close together: their spread, from where one reaches 1 per μm to where all do, is 0.06 eV.", "Up to 10 eV, the mean ε₂, smoothed, has peaks of 17 at 4.4 eV and 3.5 at 7.9 eV.", "The mean index rises by 0.2511 from 656 to 486 nm, for an Abbe number of 8.0, which doesn't count, since the crystal absorbs at or near those wavelengths.", "Sunlight (AM1.5G) offers 24.7 mA/cm² above the band gap of 1.63 eV, of which a film 500 nm thick on a mirror, with no reflection at its front, absorbs 3.1 by direct transitions. With only the radiative loss of a perfect absorber with that gap, a film's efficiency would be 3.6%. With so indirect a gap a real film also absorbs with a phonon's help, as silicon does, and could be far more efficient.", "Spin–orbit coupling, which is left out, narrows the least direct gap by an estimated 0.16 eV, and may move the onsets by as much.", "The remaining notes are on the crystal's structure and ground state.", "The ground state's band edges weren't searched for again with spin–orbit coupling, so its gap with that may be too wide."], "on_the_method": {"known_error": "We have no test with 4f electrons held in the core, and in our tests on 54 other crystals with direct gaps over 1.2 eV, it missed the refractive index measured below the gap by 3% on average."}}, "run_times": {"this_property": ["Our DFT code, HSE06 single point with band energies (4 atoms, 196 k-points, bands at 5 k-points): 58 s on 16 vCPUs (AMD EPYC).", "Our DFT code, r²SCAN+rVV10 single point with independent-particle optics, 2 runs (4 atoms, 196 k-points): 10 s (1 k-point for the optics, 14 empty bands) and 2.5 min (26 empty bands) on 4 vCPUs (AMD EPYC).", "Together these used 26 vCPU-minutes."]}}